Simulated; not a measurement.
{"step": "CH3CH2CH2* → CH3CHCH2* + H*", "face": "NbSi₂(10-12)", "about": "Part of a network of reactions for the thermal atomic layer deposition of NbSi2 on itself. The slab was cut from the crystal at rev-vdW-DF2's lattice (a = 4.810, c = 6.607 Å), and is 7.6 Å thick, with its lowest 52% of atoms held and Si outermost. In rev-vdW-DF2 it had the lowest surface energy, by only 1 to 3%, of 24 endings of 6 low-index faces that aren't polar, each in its smallest cell, at chemical potentials midway between those of the film's equilibria with its two neighbouring solids. In rev-vdW-DF2's tests of this slab with Cl, CO and an adatom, a finer k-mesh than the energies' moved an energy of adsorption by up to 0.006 eV (0.5%), a wider cell (where the site was the same) by 0.01 eV (1.0%), and more held layers by 0.03 eV (2.5%), where the percentages are of those energies' mean size.", "method": "Plane-wave PAW DFT in our DFT code. rev-vdW-DF2 made the structures and vibrations, from starts that learned potentials proposed, and r²SCAN+rVV10, optB88-vdW and RPBE are single points on those structures. optB88-vdW is close kin to rev-vdW-DF2, so their agreement shows little, and RPBE has no dispersion, so it binds large fragments too weakly. A star marks what is adsorbed. Each fragment is alone in its cell on a clean face, where a film that grows is crowded and rough. Energies are electronic, with no zero-point energy unless they say so. The slab is Nb27Si60, with its lowest 45 atoms held, in a cell of 1.53 nm² by 25 Å, with a dipole correction. Its k-mesh is 2×2 shifted for structures and 3×3 shifted for energies, which are extrapolated from a Gaussian smearing of 0.2 eV. Each energy had a search for lower electronic states. rev-vdW-DF2's also tested for a magnet, and the other methods have spin only where it found one. Wavenumbers are with the slab held still, so by the reduced mass the stretch of a bond to one of its atoms is too low, by up to about half where that atom is much the lighter. Reactants and products are each at their lowest found, and apart, from runs that aren't among those timed here. Atoms count as bonded within 1.22 times the sum of their covalent radii plus 0.1 Å, and hollows of different stacking aren't told apart.", "search": "The learned potential PET-MAD began 18 scans and 40 guesses with the bonds half made, and refined the lowest, which it also tried at 24 other places. Another learned potential climbed from 32 copies of the lowest tops. DFT tried 4 of the lowest paths, and a lower one may exist. Moves between sites and conformers are taken to be faster than the step. One calculator jumped between all these structures, which is the likely cause of any warning on its trajectory's energy.", "known_errors": ["Against 15 barriers of small molecules on Ru, Rh, Ir and NiAl, derived from measurements (three are those of functionals that match molecular beams, one of them RPBE), the mean absolute error was 0.41 eV (46% of the mean size) in rev-vdW-DF2, 0.50 (55%) in r²SCAN+rVV10, 0.35 (39%) in optB88-vdW and 0.16 (18%) in RPBE. On average rev-vdW-DF2 put the 7 from the gas 0.56 eV (77%) too low, the 5 splittings on the surface 0.29 eV (31%) too low and the 3 recombinations 0.28 eV (22%) too high. In rev-vdW-DF2, 29 differences between them of over 0.2 eV (0.87 on average) were 58% off, and 86% had the right sign. So rev-vdW-DF2 missed our pass mark (0.2 eV and 25%, with differences under 50% off and 85% right in sign). RPBE met it. Trends between faces are barely tested. No measured case had a halogen, a precursor or a large ligand, or was on Mo or a silicide.", "A random 162 steps were searched again on PET-MAD alone, about three times as hard and from another seed. In rev-vdW-DF2 its top was over 0.1 eV lower (about 14% of a typical barrier) in 24, and that much higher in 11. Only 10 of the lower ones were converged saddles that lead to the products, and those were at most 0.5 eV lower.", "As a test of the program alone, VASP made r²SCAN+rVV10 single points on the same structures for 1099 steps of smaller fragments without spin. Its barriers differed from our DFT code's by a mean 0.004 eV (0.6% of their mean size), and by at most 0.03."], "outcome": "The top is a saddle that was converged on DFT's forces, with a negative curvature along its mode. DFT relaxations from its two sides gave the structures before and after it. Those could stop at 0.05 eV/Å, so either may be a shelf and no true minimum.", "top_above_the_reactants_eV": {"rev-vdW-DF2": 1.39, "r²SCAN+rVV10": 1.55, "optB88-vdW": 1.5, "RPBE": 1.71, "range": "0.32 eV, 21% of their mean size (0.16 eV without RPBE)"}, "reaction_energy_eV": {"rev-vdW-DF2": 0.23, "r²SCAN+rVV10": 0.19, "optB88-vdW": 0.26, "RPBE": 0.48, "range": "0.29 eV, 100% of their mean size (0.07 eV without RPBE)", "signs": "agree"}, "rates": {"about": "By transition-state theory, at kT/h over the highest in free energy of the top and the two sides, with no tunnelling, diffusion or count of equivalent paths. Where two fragments meet, a constant is per site, and is to be multiplied by both coverages. The adsorbate's atoms vibrate harmonically on a rigid slab, with imaginary modes and those under 50 cm⁻¹ raised to that, which understates the entropy of what is loosely bound.", "°C": [200, 300, 400], "forward": {"rev-vdW-DF2_zero_point_change_to_the_top_eV": -0.19, "rev-vdW-DF2_prefactor_over_the_top_at_300_°C_per_s": "3.0e+12", "log10_rate_constant_per_s": {"rev-vdW-DF2": [-0.4, 1.9, 3.6], "r²SCAN+rVV10": [-2.1, 0.5, 2.3], "optB88-vdW": [-1.5, 1.0, 2.8], "RPBE": [-3.8, -0.9, 1.2], "range": [3.4, 2.8, 2.4], "range_without_RPBE": [1.7, 1.4, 1.3]}}, "backward": {"rev-vdW-DF2_zero_point_change_to_the_top_eV": -0.05, "rev-vdW-DF2_prefactor_over_the_top_at_300_°C_per_s": "2.1e+13", "log10_rate_constant_per_s": {"rev-vdW-DF2": [1.4, 3.6, 5.1], "r²SCAN+rVV10": [-0.8, 1.8, 3.6], "optB88-vdW": [0.7, 2.9, 4.6], "RPBE": [0.7, 3.0, 4.6], "range": [2.2, 1.8, 1.5], "range_without_RPBE": [2.2, 1.8, 1.5]}}}, "in_rev-vdW-DF2": {"apart": {"CH3CH2CH2*": "C to 1 Nb and 1 Si; H to 1 Nb", "CH3CHCH2*": "C to 1 Si (×2); H to 1 Nb", "H*": "H to 1 Nb and 1 Si"}, "along_the_path": {"before": {"eV_against_the_top_on_the_structures_mesh": -1.21, "parting_C4–H5_Å": 1.12, "bonded": "C to 1 Si"}, "top": {"eV_against_the_top_on_the_structures_mesh": 0.0, "parting_C4–H5_Å": 1.79, "bonded": "C to 1 Nb and 1 Si; C to 1 Nb; H to 2 Nb"}, "after": {"eV_against_the_top_on_the_structures_mesh": -0.22, "parting_C4–H5_Å": 2.48, "bonded": "C to 1 Nb and 1 Si; C to 1 Nb; H to 2 Nb"}}, "at_the_top": {"bonds_to_the_slab_Å": {"C1–Si(s)": [2.17], "C1–Nb(s)": [2.5], "C4–Nb(s)": [2.48], "H5–Nb(s)": [1.88, 2.27]}, "own_bonds_Å": {"C1–C4": 1.47, "C4–C7": 1.51}, "bader_charge_e": -0.68, "bader_charges_e": {"C1": -0.5, "C4": -0.12, "C7": 0.03}, "work_function_eV": {"clean": 4.98, "with_it": 4.48}, "d_band_centre_of_the_bonded_atoms_when_clean_eV": 0.62, "largest_move_of_a_slab_atom_Å": 0.21, "wavenumbers_cm-1": "755i 90 107 135 213 245 311 388 447 584 690 820 901 980 992 1027 1121 1185 1299 1352 1354 1422 1428 1484 2884 2915 2971 2975 2999 3021", "structure_Å": "C1 0.00 0.00 1.12; H2 -0.78 0.77 1.24; H3 0.91 0.23 1.69; C4 -0.52 -1.34 1.45; H5 -0.07 -2.66 0.33; H6 -1.61 -1.36 1.54; C7 0.16 -2.11 2.55; H8 1.25 -2.15 2.41; H9 -0.04 -1.62 3.52; H10 -0.22 -3.15 2.60; Nb(s) -0.10 -1.33 -1.00; Si(s) 0.77 1.18 -0.53; Nb(s) 1.24 -4.17 -0.72"}}, "run_times": ["a search for a fragment's poses with the learned potential PET-MAD (97 atoms): 454 s on 16 vCPUs (AMD EPYC).", "a search for a step's saddles with the learned potential PET-MAD (97 atoms): 1,516 s on 16 vCPUs (Intel Xeon).", "rev-vdW-DF2 search for a saddle and its ends in our DFT code, with the learned potential PET-MAD choosing the steps, 2 runs (97 atoms): 490 to 1,006 s each on 16 vCPUs (AMD EPYC).", "rev-vdW-DF2 relaxation of a slab in our DFT code (87 atoms): 33 s on 16 vCPUs (AMD EPYC).", "rev-vdW-DF2 single point on a slab in our DFT code, with a search for lower electronic states, 3 runs (87 to 97 atoms): 16 to 213 s each on 16 vCPUs (AMD EPYC).", "r²SCAN+rVV10 single point on a slab in our DFT code, with a search for lower electronic states, 2 runs (87 to 97 atoms): 89 to 482 s each on 16 vCPUs (AMD EPYC, Intel Xeon).", "optB88-vdW single point on a slab in our DFT code, with a search for lower electronic states, 2 runs (87 to 97 atoms): 48 to 58 s each on 16 vCPUs (AMD EPYC).", "RPBE single point on a slab in our DFT code, with a search for lower electronic states, 2 runs (87 to 97 atoms): 24 to 93 s each on 16 vCPUs (AMD EPYC, Intel Xeon).", "searches for saddles and their ends with a learned potential, and not DFT (97 atoms): 15 s on one shared H100.", "rev-vdW-DF2 force constants of an adsorbate by finite differences in our DFT code, 2 runs (97 atoms): 773 to 890 s each on 16 vCPUs (Intel Xeon)."]}